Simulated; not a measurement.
{"formula": "Y2Zn6In", "space_group": "P-3m1", "property": "optical response and colour of a metal", "method": {"name": "r²SCAN", "program": "dft", "known_error": "In our tests on 21 metals, its reflectance near 633 nm missed the measured one by 4 percentage points in the median, but by 19 to 28 in copper, TiN and AuAl₂, and in an earlier test by 38 in VN."}, "notes": ["The spectrum is that of independent particles, without local fields or spin–orbit coupling. The free electrons' damping isn't calculated, but taken as 0.1 eV. The transitions between bands are smeared by 0.1 eV, and their lifetimes, which would smooth peaks and dips, are left out.", "A reflectance is a flat surface's at normal incidence, and the colour is that of its mirror reflection in daylight. They and ε are means over polarisations. The film is free-standing and has that mean ε, and the sunlight is AM1.5G. The sphere is far smaller than the wavelength, and a value for a range is a mean over photon energy. The dip is the lowest clear local minimum from 390 to 750 nm, and its place is only rough.", "The lowest plasmon is taken as the first energy at which ε₁ rises through zero with an ε₂ under 2, or under 5 if that zero is sharp. The strongest peak of energy loss can lie far higher. Over 8 eV ε₁ often grazes zero, so the plasmon can be many eV wide, and another zero could have counted. Its energy hasn't been tested against measurement."], "values": {"unscreened_plasma_energy_of_free_electrons_eV": 4.81, "least_unscreened_plasma_energy_over_polarisations_eV": 4.69, "polarisation_of_plasmon_and_onset": "none, as they are those of the mean ε", "lowest_plasmon_eV": 12.96, "interband_onset_eV": null, "reflectance_percent": {"450 nm": 55, "550 nm": 57, "633 nm": 60, "650 nm": 60}, "permittivity_at_633_nm": {"ε1": -6.5, "ε2": 17}, "dip_in_reflectance": {"wavelength_nm": 480, "reflectance_percent": 53}, "interband_ε2": {"0.5 eV": 92, "0.75 eV": 59, "1 eV": 44, "1.25 eV": 31, "1.5 eV": 23, "2 eV": 16, "3 eV": 14, "5 eV": 6.7}, "plasmonic_quality_−ε1/ε2_at_633_nm": 0.39, "colour_CIELAB": {"L*": 80, "a*": 1, "b*": 3, "C*": 3}, "sunlight_absorbed_by_an_opaque_piece_percent": 34, "daylight_through_a_10_nm_film_percent": 26, "width_of_hyperbolic_range_eV": 0.0, "absorption_of_a_small_sphere_in_water_um2_per_um3": {"400 to 700 nm": 17, "700 to 1350 nm": 4.3}, "mean_interband_ε2_from_800_to_2500_nm": 47}, "structure": {"cell": {"a": 5.761, "c": 5.831}, "sites": [["Y", "2d", "1/3", "2/3", 0.1509], ["Zn", "6i", 0.1836, 0.8164, 0.6512], ["In", "1a", 0, 0, 0]], "relaxed_in": "r²SCAN", "starting_structure": "a calculated one from the Alexandria database"}, "ground_state": {"method": "r²SCAN", "program": "dft", "energy_above_hull_meV_per_atom": 79, "magnetic_order": "none"}, "notes_on_the_results": {"notes": ["The free electrons' plasma energy is 4.81 eV (4.7 across c and 5.0 along c). With the transitions between bands, the lowest plasmon lies at 12.96 eV, where the mean ε₁ rises through zero and ε₂, with the free electrons' part, is 0.43.", "The mean ε₂ of the transitions between bands is already over 1 at 0.3 eV, the lowest energy that is looked at, so no onset is given. A clear window, in which it stays under 1 just above the plasmon, is looked for only where the plasmon lies under 5 eV.", "The absorption of a small sphere of it in water has no strong, clear peak between 0.5 and 5 eV, but rises to 76 μm² per μm³ by 5 eV. The sphere's plasmon needs ε₁ near −3.5 and a small ε₂."]}, "run_times": {"this_property": ["r²SCAN single point with independent-particle optics (9 atoms, 486 k-points, 116 bands, k·p interpolation between the k-points): 69 s on 4 vCPUs (AMD EPYC)."]}}